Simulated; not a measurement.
{"formula": "BiTaO4", "space_group": "Pnna", "property": "a calculation that gave no result", "of": {"calculation": "a search for hops in a learned potential", "settings": {"ion": "O", "by": "vacancy"}}, "method": {"name": "a search for hops in a learned potential, for the crystal as relaxed in r²SCAN", "program": "UPET 0.3.1, and the DFT code"}, "notes": ["The remaining notes are on the crystal's structure and ground state.", "With spin–orbit coupling a gap in r²SCAN is usually too narrow, so it needn't be nearer the real one than the gap without."], "structure": {"cell": {"a": 5.66, "b": 11.801, "c": 4.985}, "sites": [["Bi", "4c", 0.25, 0, 0.2209], ["Ta", "4d", 0.6361, 0.25, 0.25], ["O", "8e", 0.0849, 0.0977, 0.9123], ["O", "8e", 0.1435, 0.6959, 0.0058]], "relaxed_in": "r²SCAN", "starting_structure": "a measured one from the Crystallography Open Database"}, "ground_state": {"method": "r²SCAN", "program": "dft", "energy_above_hull_meV_per_atom": 0, "magnetic_order": "none"}, "notes_on_the_results": {"notes": ["No barrier is given for O by vacancies, since the search in the learned potential failed to reach the saddle of a hop that may decide the barrier, and a second search, in PET-OMat, gave no sound path either. So DFT had no sound path to calculate. The search ran in the learned potential PET-MAD, in a supercell of 48 atoms that repeats every 7.5 Å, with the crystal's lattice held. The vacancy and its saddles were then relaxed again in a cell of 288 atoms (16.0 Å), whose energies are given. The potential has no notion of charge. The vacancy is lowest at O2. It is 0.46 eV higher at O1. Energies are counted from the vacancy's lowest form. The vacancy's lowest hops are one from O2 to O1, of 2.67 Å, with its saddle at 0.66 eV (1.39 in the smaller cell); one from O2 to O2, of 2.83 Å along a, at 0.78 eV (1.85 in the smaller cell); one from O2 to O2, of 2.85 Å in the bc plane, at 0.81 eV (1.82 in the smaller cell); one from O2 to O1, of 2.79 Å, at 0.85 eV (1.50 in the smaller cell); one from O2 to O1, of 2.84 Å, at 0.96 eV (1.74 in the smaller cell). Of 16 candidate hops, 9 were followed to a saddle. As the potential relaxes them, without DFT, the hops that it followed to a saddle cross the crystal along a at 0.78 eV, which fails a check and may be far off. That figure doesn't count as a value. Halfway along, and roughly relaxed by the potential in the smaller cell, one hop whose saddle wasn't reached lies at 1.66 eV. The search broke down there, so that is no result. Its band had its highest image at 14.75 eV when given up, which is no result either. The search was then repeated with PET-OMat as the potential. As the potential relaxes them, without DFT, the hops that it followed to a saddle cross the crystal along ⟨101⟩ at 0.67 eV, which fails a check and may be far off. That figure doesn't count as a value. Halfway along, and roughly relaxed by the potential in the smaller cell, one hop whose saddle wasn't reached lies at 3.88 eV. The search broke down there, so that is no result. Its band had its highest image at 10.09 eV when given up, which is no result either. Every barrier, place, length and energy here, but the perfect crystal's, comes from structures that the learned potential relaxed and DFT didn't. Fixed settings of the search for hops, unless a run says otherwise: BFGS relaxes the defect's forms to 0.015 eV/Å or for 150 steps, whichever comes first. A band starts with 5 to 9 images between its ends, and has springs of 1 eV/Å² and the improved tangent. FIRE moves it to 0.3 eV/Å or for 25 steps, and then, with its top image climbing and looser limits for the others, to 0.04 eV/Å or for 80 steps. A band that passes a resting place is split there. A top image that hasn't settled is then moved on its own, by BFGS. A hop is given up if its ends relax to other places, if over 0.12 eV/Å is left on its top image, or if an atom jumps over 2.2 Å between images. In a larger cell BFGS relaxes each form and saddle to 0.01 eV/Å or for 110 steps, with a saddle kept from moving along its band. Any band still running 120 minutes into the search is stopped, and so is any relaxation at 180 minutes. Within one search, any second potential only recalculates the energies, with no atom moved, and its figures aren't given here.", "The remaining notes are on the crystal's structure and ground state.", "Without spin–orbit coupling, a wide gap in r²SCAN of an oxide of Bi is typically within about 10% of the measured edge of absorption."]}, "run_times": {"this_calculation": ["The learned potential PET-MAD, relaxations and nudged elastic bands for a vacancy's hops (47 atoms, at least 9 paths, minima and saddles relaxed again with 287 atoms): 22 min on 16 vCPUs (AMD EPYC).", "The learned potential PET-OMat, relaxations and nudged elastic bands for a vacancy's hops (47 atoms, at least 8 paths, minima and saddles relaxed again with 287 atoms): 17 min on 16 vCPUs (AMD EPYC).", "Together these used 11 vCPU-hours."]}}